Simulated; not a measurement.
{"formula": "Sb4O4(SO4)(OH)2", "space_group": "Pca2_1", "property": "refractive index and optical absorption", "method": {"name": "r²SCAN by independent particles, moved to HSE06's gap, without excitons, local fields, phonons or spin–orbit coupling", "program": "dft", "known_error": "In our tests on 54 crystals with direct gaps over 1.2 eV, it missed the refractive index measured below the gap by 3% on average, while Abbe numbers were about a quarter too high, and absorption near the edge was often only half the measured."}, "notes": ["If p, d or f levels of Sb form a band edge, spin–orbit coupling mixes them, which can shrink the spread between polarisations.", "The remaining notes are on the crystal's structure and ground state.", "The gap in r²SCAN is typically 20 to 30% too narrow, by our tests."], "structure": {"cell": {"a": 5.803, "b": 11.308, "c": 15.024}, "sites": [["Sb", "4a", 0.0209, 0.1382, 0], ["Sb", "4a", 0.0529, 0.3586, 0.4839], ["Sb", "4a", 0.1032, 0.4124, 0.1586], ["Sb", "4a", 0.1545, 0.0928, 0.3188], ["O", "4a", 0.0383, 0.2916, 0.7703], ["O", "4a", 0.0717, 0.0104, 0.8844], ["O", "4a", 0.1165, 0.4905, 0.5859], ["O", "4a", 0.1543, 0.8879, 0.2201], ["O", "4a", 0.1477, 0.7515, 0.8176], ["O", "4a", 0.1847, 0.294, 0.0668], ["O", "4a", 0.2044, 0.1922, 0.428], ["O", "4a", 0.2233, 0.0369, 0.0714], ["O", "4a", 0.2193, 0.4475, 0.9134], ["O", "4a", 0.2268, 0.698, 0.6635], ["H", "4a", 0.1382, -0.0154, 0.111], ["H", "4a", 0.1408, 0.3976, 0.8702], ["S", "4a", 0.1818, 0.7623, 0.244]], "relaxed_in": "r²SCAN", "starting_structure": "a measured one from the Crystallography Open Database"}, "values": {"refractive_index_at_long_wavelengths": 1.93, "electronic_permittivity": 3.72, "refractive_index_at_589_nm": 1.98, "refractive_index_at_589_nm_by_polarisation": {"along a": 1.98, "along b": 2.02, "along c": 1.93}, "birefringence_at_long_wavelengths": 0.08, "birefringence_at_589_nm": 0.092, "abbe_number": 27, "onset_of_direct_absorption_at_1_per_μm_eV": 4.68, "onset_above_band_gap_eV": 0.03, "onset_of_direct_absorption_at_10_per_μm_eV": 5.24, "direct_absorption_at_589_nm_per_μm": 0, "efficiency_of_an_ideal_solar_cell_0.5_μm_thick_by_direct_absorption_percent": 0.0}, "ground_state": {"method": "r²SCAN", "program": "dft", "energy_above_hull_meV_per_atom": 0, "magnetic_order": "none"}, "notes_on_the_results": {"notes": ["Every transition is moved up by 0.73 eV, which makes the least direct gap 4.65 eV, as in HSE06. That is also its band gap.", "The transition across r²SCAN's least direct gap, at Γ, is allowed: its Kane energy 2|p|²/m is 1.17 eV, as a mean over polarisations (0.00 along a, 3.5 along b and 0.00 along c). That is summed over the 2 transitions within about 0.03 eV of the lowest.", "Some polarisation reaches 1 per μm at 4.65 eV, and at 5.00 eV all of them do, a spread of 0.35 eV. By axis, it is first reached at 5.00 eV along a, 4.65 eV along b and 4.98 eV along c.", "Up to 12 eV, the mean ε₂, smoothed by 0.1 eV, has peaks of 4.6 at 6.6 eV and 5.0 at 8.0 eV.", "The onsets share the error of HSE06's gap. In our tests on crystals other than halides to which it gave 4 to 6 eV, HSE06 missed 14 measured band gaps by 0.4 eV on average, nearly always too narrow, and 28 edges of absorption by as much, either way."]}, "run_times": {"this_property": ["HSE06 single point with band energies (68 atoms, 6 k-points, bands at 6 k-points): 2.0 min on 32 vCPUs (Intel Xeon).", "r²SCAN single point with independent-particle optics (68 atoms, 16 k-points, 8-point k-mesh for the optics, 463 bands, k·p interpolation between the k-points): 1.7 min on 16 vCPUs (AMD EPYC).", "r²SCAN single point with independent-particle optics (68 atoms, 16 k-points, 1 k-point for the optics, 118 empty bands): 45 s on 16 vCPUs (AMD EPYC).", "Together these used 1.7 vCPU-hours."]}}